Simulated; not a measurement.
{"formula": "Fe2SeS3", "space_group": "Pm", "property": "orbital make-up of the electronic states", "method": {"name": "r²SCAN, with Löwdin's projections of the states", "program": "our DFT code", "known_error": "In our tests on 61 crystals, our DFT code and VASP agreed within 0.05 eV on a centre and 1 point on a share nine times in ten, but another choice of orbitals often changes a share by 10 to 60% of itself, and typically moves a centre by 0.1 eV, or by 0.3 for an early metal's d and 0.7 for a metal's p."}, "notes": ["Our DFT code projects the states on free atoms' orbitals, made orthogonal by Löwdin's method, and our own script averages over energy, so counts and shares are approximate.", "A shell's centre is the mean energy of the middle 80% of its filled states, over all its element's atoms, and its marks are the means around their 10% and 90% points. Its count includes its share of the bonds, so a formally empty shell has one too.", "Energies are from the valence-band top, and states are counted down to −12 eV, or −17 for Se 4p and S 3p. A shell may have gaps between its marks, so its centre is a mean and needn't be a level. Weight in a distant band can pull a mark far out, and the centre too.", "The shares of the highest filled and the lowest empty state are means over any states that are degenerate with them. Those within 0.3 eV can differ, since a flatter band nearby can outweigh that state.", "The rest of the states lies in shells that aren't named, such as most elements' outer s, or in no orbital, as between the atoms. Most metals' empty p shells aren't projected on, so their neighbours' counts and shares take in part of that weight.", "These states are calculated without spin–orbit coupling, which would split Se 4p."], "values": {"filled_shells": {"Fe 3d": {"electrons_per_atom": 6.9, "centre_eV": -1.49, "lower_mark_eV": -4.4, "upper_mark_eV": -0.4}, "Se 4p": {"electrons_per_atom": 4.2, "centre_eV": -4.49, "lower_mark_eV": -8.0, "upper_mark_eV": -1.7}, "S 3p": {"electrons_per_atom": 4.3, "centre_eV": -4.65, "lower_mark_eV": -7.6, "upper_mark_eV": -2.0}}, "shares_within_0.3_eV_of_the_valence_band_top_percent": {"Fe 3d": 73, "S 3p": 15, "Se 4p": 9, "the rest": 4}, "shares_within_0.3_eV_of_the_conduction_band_bottom_percent": {"Fe 3d": 60, "S 3p": 24, "Se 4p": 5, "the rest": 12}, "shares_of_the_highest_filled_state_percent": {"Fe 3d": 47, "S 3p": 30, "Se 4p": 19, "the rest": 4}, "shares_of_the_lowest_empty_state_percent": {"Fe 3d": 80, "S 3p": 6, "Se 4p": 1, "the rest": 12}}, "structure": {"cell": {"a": 4.528, "b": 3.431, "c": 5.496, "beta": 90.92}, "sites": [["Fe", "1a", 0, 0, 0], ["Fe", "1b", 0.4854, 0.5, 0.5123], ["Se", "1a", 0.7895, 0, 0.382], ["S", "1a", 0.2037, 0, 0.6358], ["S", "1b", 0.2919, 0.5, 0.1292], ["S", "1b", 0.7, 0.5, 0.8816]], "relaxed_in": "r²SCAN", "starting_structure": "a calculated one from the Open Quantum Materials Database"}, "ground_state": {"method": "r²SCAN", "program": "our DFT code", "energy_above_hull_meV_per_atom": 31, "magnetic_order": "none"}, "notes_on_the_results": {"notes": ["The remaining notes are on the crystal's structure and ground state.", "At its size, the gap in r²SCAN is typically 20 to 40% too narrow, by our tests, and can be under half the real one."]}, "run_times": {"this_property": ["Our DFT code, r²SCAN single point with density of states (6 atoms, 210 k-points, 1,920-point k-mesh for the density of states): 15 s on 16 vCPUs (AMD EPYC)."]}}